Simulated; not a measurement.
{"property": "formation energy and charge levels of a defect in a 2D semiconductor or insulator", "host": "monolayer PtS₂ (1T)", "formula": "PtS2", "defect": "Ru on a site of Pt", "symbol": "Ru_Pt", "series": ["Atoms on a site of Pt, in monolayer PtS₂, with what is put in changing", "Monolayers with Ru on the site of a cation, with the host changing"], "method": "Plane-wave PAW DFT in our DFT code, on a free-standing monolayer that repeats only in its plane, with no symmetry and no vibrations. r²SCAN+rVV10 made 72 rough relaxations in a cell of 36 sites at one k-point, from different sites, remade bonds, random moves and net spins, and from the lowest neutral shapes among 120 relaxations in the learned potential PET-MAD and in another. r²SCAN+rVV10 relaxed the lowest few at each charge in the main cell of 75 sites at Γ, and HSE06, which has no dispersion here, relaxed the lowest few of those, and each charge's shape at the next. r²SCAN+rVV10 also tried HSE06's lowest. rev-vdW-DF2 relaxed only r²SCAN+rVV10's lowest, or failing that HSE06's. Each of these three functionals has its own lattice, which is held. Forces were brought under 0.025 eV/Å. The charges from −2 to +2 were tried. The screened hybrid is a single point on HSE06's structure. It is r²SCAN with a share of exact exchange that follows the sheet's calculated screening, from 7% at short range to 100% at long range. Spin–orbit coupling is only in the values that name it, which are single points with any moment along the normal. Each listed charge's lowest state in the main cell was tested by our DFT code's search for lower electronic states. A charged cell is corrected to a lone defect by our own form of the dielectric-slab correction (after Komsa and others, Phys. Rev. X 4, 031044), with r²SCAN+rVV10's static polarisabilities and the far atoms' potentials.", "lab_check_and_known_error": "This kind missed its lab check for levels, sites and ionisation energies, and passed it for the type of doping. The levels were measured by tunnelling in Mo and W dichalcogenides on substrates, while these sheets are free, and are themselves uncertain by 0.1 to 0.35 eV. With spin–orbit shifts added, HSE06's one-electron levels missed 21 measured depths by 0.30 eV on average (14% of the gap, against a mark of 10%), mostly by being shallower, and ordered 87% of clearly different pairs rightly. Its charge transition levels missed 12 by 0.29 eV (15%), the screened hybrid's by 0.27 (14%), and both ordered only 55% rightly. HSE06 had the measured type of doping in 24 of 26 cases, and the site, shape or spin in 10 of 14, some of them measured on thicker crystals, and two hosts' ionisation energies missed by 3% on average. Before doubtful measurements were set aside those were 25 of 29, 10 of 15 and, for three hosts, 6%. No formation energy was checked against a measurement. In r²SCAN+rVV10, and mostly in Mo and W dichalcogenides, a cell about twice as large moved formation energies and levels by 0.02 eV on average (under 1% of the mean energy or gap), though a shallow carrier's can move by 0.2. In that functional VASP repeated 49 formation energies to 0.02 eV on average (0.7% of their mean size), and 99 levels to under 0.01 eV (0.3% of the gap). In 59 cases from across this kind, a search with three times the starts found an HSE06 state that was over 0.1 eV lower (4% of a typical gap) at 10 of 195 charges, by up to 0.85 eV, though at none in a Mo or W dichalcogenide.", "definitions": "A defect counts as named while its guests stay near their sites and no other atom leaves its own by most of a bond. Other defects of the same atoms, such as swaps, weren't searched in full. Charge transition levels are thermodynamic, between the lowest shapes and spins found at each charge, and include the weakly screened energy of charging a sheet in vacuum. Of the band gaps, only the screened hybrid's and G₀W₀'s have that energy too, so a level just beyond another method's edge (a negative depth) can be inside a free sheet's gap. The screened hybrid's depths can be a few tenths of an eV too large, as its gap is mostly wider than G₀W₀'s and lacks spin–orbit coupling. A substrate or a dielectric would narrow the gap, and make donors and acceptors shallower. A carrier spreads over the cell if its mean weight on the outer half of the atoms is over 60% of that on all. A charge that is only such a carrier isn't counted, and a method that doesn't hold a charge has no value for its levels. A defect that is positive at mid-gap acts as a donor, and one that is negative as an acceptor, while a neutral one may still be a deep trap. There two charges are given where a level lies within 0.1 eV, and a neutral defect's spread carrier counts as given up. The screening length is 2π times the in-plane polarisability. One-electron levels are Kohn–Sham eigenvalues above that method's valence band, aligned by the far atoms with no charge correction. They're among the ten bands on either side of the last filled one, less those that spread over the cell. Without spin or spin–orbit coupling each holds two electrons. HSE06's solid reservoirs have r²SCAN+rVV10's cells, which are scaled to its own minimum unless they hold layers, chains or molecules. In a limit that is rich in one of the host's elements, the monolayer sets the other's, and no further compound is considered. A method in which the monolayer is unstable against its elements has no such limits. Heights count from the bent sheet, and nearest atoms are in Å from the defect's middle, with z along the normal. Moments are Hirshfeld's. A small v is a vacancy.", "notes": ["HSE06 suits metals poorly, so its formation energies that rest on metallic Pt are less sure, though the levels don't rest on that. In HSE06, r²SCAN+rVV10 and rev-vdW-DF2 that metal has a cohesion of about 4.9, 6.1 and 5.9 eV an atom.", "HSE06 suits metals poorly, so its formation energies that rest on metallic Ru are less sure, though the levels don't rest on that. In HSE06, r²SCAN+rVV10 and rev-vdW-DF2 that metal has a cohesion of about 5.3, 6.7 and 7.2 eV an atom.", "In r²SCAN+rVV10 the level to the charge +2 lies well inside the valence band, and isn't listed.", "In HSE06 the charge +1 is stable over less than 0.15 eV, which is within the method's error."], "host_values": {"lattice_constants_Å": {"HSE06": [3.525], "r²SCAN+rVV10": [3.524], "rev-vdW-DF2": [3.551]}, "bonds_in_HSE06_Å": {"Pt–S": [2.38]}, "band_gap_eV": {"HSE06": 2.69, "screened hybrid": 3.16, "r²SCAN+rVV10": 2.06, "rev-vdW-DF2": 1.76, "r²SCAN+rVV10 with spin–orbit coupling": 2.02, "G₀W₀ from r²SCAN, on HSE06's structure": 3.03}, "valence_band_from_the_vacuum_eV": {"HSE06": -7.02, "screened hybrid": -7.26, "r²SCAN+rVV10": -6.68, "rev-vdW-DF2": -6.56, "r²SCAN+rVV10 with spin–orbit coupling": -6.6}, "static_screening_length_in_r²SCAN+rVV10_Å": 37.1, "carriers_trapped_by_the_perfect_sheet": {"about": "In the same cells and methods, the sheet with no defect was searched for a pair of holes or of electrons that traps itself, from joined atoms and broken bonds, and in HSE06 for a single carrier, from a few distortions. A positive depth means that they are lower trapped than in the band, and a negative one that the state is metastable. No barrier to trapping was calculated, and none of this was checked against a measurement.", "states": [{"carriers": "an electron", "structure_in_HSE06": "No bond is made or broken. The largest moment is 0.37 μB, on Pt.", "transition": "(0/-1)", "below_the_conduction_band_eV": {"HSE06": -0.29, "screened hybrid": 0.0}}, {"carriers": "a hole", "structure_in_HSE06": "No bond is made or broken. The largest moment is 0.27 μB, on S.", "transition": "(+1/0)", "above_the_valence_band_eV": {"HSE06": -0.38}}]}, "formation_energy_eV_per_formula_unit": {"HSE06": -1.43, "r²SCAN+rVV10": -1.1, "rev-vdW-DF2": -0.99}}, "formation_energy_when_neutral_eV": {"from hcp Ru and fcc Pt": {"HSE06": 0.94, "r²SCAN+rVV10": 1.01, "rev-vdW-DF2": 1.18}, "on the two limits": "They are lower bounds, since a guest's own compounds with the host's elements may form first, which can raise them by several eV.", "Pt-rich, with Ru from hcp Ru": {"HSE06": 0.94, "r²SCAN+rVV10": 1.01, "rev-vdW-DF2": 1.18}, "S-rich, with Ru from hcp Ru": {"HSE06": -0.5, "r²SCAN+rVV10": -0.1, "rev-vdW-DF2": 0.19}}, "charge_with_the_Fermi_level_at_mid_gap": {"HSE06": "0 or -1", "screened hybrid": "0", "r²SCAN+rVV10": "0", "rev-vdW-DF2": "0"}, "charges_stable_within_the_gap": {"HSE06": [1, 0, -1], "screened hybrid": [1, 0, -1]}, "charge_transition_levels": [{"transition": "(+1/0)", "from_the_vacuum_eV": {"HSE06": -6.94, "screened hybrid": -6.76, "r²SCAN+rVV10": -6.6, "rev-vdW-DF2": -6.53, "r²SCAN+rVV10 with spin–orbit coupling": -6.6}, "above_the_valence_band_eV": {"HSE06": 0.07, "screened hybrid": 0.5, "r²SCAN+rVV10": 0.08, "rev-vdW-DF2": 0.03, "r²SCAN+rVV10 with spin–orbit coupling": 0.0}, "below_the_conduction_band_eV": {"HSE06": 2.61, "screened hybrid": 2.66, "r²SCAN+rVV10": 1.98, "rev-vdW-DF2": 1.73, "r²SCAN+rVV10 with spin–orbit coupling": 2.02}}, {"transition": "(0/-1)", "from_the_vacuum_eV": {"HSE06": -5.59, "screened hybrid": -5.49, "r²SCAN+rVV10": -5.4, "rev-vdW-DF2": -5.44, "r²SCAN+rVV10 with spin–orbit coupling": -5.4}, "above_the_valence_band_eV": {"HSE06": 1.43, "screened hybrid": 1.77, "r²SCAN+rVV10": 1.28, "rev-vdW-DF2": 1.12, "r²SCAN+rVV10 with spin–orbit coupling": 1.2}, "below_the_conduction_band_eV": {"HSE06": 1.26, "screened hybrid": 1.39, "r²SCAN+rVV10": 0.79, "rev-vdW-DF2": 0.64, "r²SCAN+rVV10 with spin–orbit coupling": 0.81}}, {"transition": "(-1/-2)", "from_the_vacuum_eV": {"HSE06": -3.9, "screened hybrid": -3.98, "r²SCAN+rVV10": -4.02, "rev-vdW-DF2": -4.24, "r²SCAN+rVV10 with spin–orbit coupling": -3.99}, "above_the_valence_band_eV": {"HSE06": 3.11, "screened hybrid": 3.28, "r²SCAN+rVV10": 2.66, "rev-vdW-DF2": 2.33, "r²SCAN+rVV10 with spin–orbit coupling": 2.61}, "below_the_conduction_band_eV": {"HSE06": -0.42, "screened hybrid": -0.12, "r²SCAN+rVV10": -0.6, "rev-vdW-DF2": -0.57, "r²SCAN+rVV10 with spin–orbit coupling": -0.6}, "notes_on_the_results": {"caution": ["In HSE06 and the screened hybrid the perfect sheet's own level for trapped electrons is deeper than this one or within 0.2 eV of it, so in this step the defect holds them little better, if at all."]}}], "agreement_of_the_methods": "HSE06, r²SCAN+rVV10 and rev-vdW-DF2 agree on the sign of the formation energy from the elements, and span 0.24 eV, or 20% of the largest. HSE06, screened hybrid, r²SCAN+rVV10 and rev-vdW-DF2 agree on its charge at mid-gap, though a level lies close to there. From the vacuum, the 4 functionals' (+1/0) levels span 0.41 eV, or 15% of HSE06's gap. From the vacuum, the 4 functionals' (0/-1) levels span 0.19 eV, or 7% of HSE06's gap. From the vacuum, the 4 functionals' (-1/-2) levels span 0.34 eV, or 13% of HSE06's gap.", "states": [{"charge": 1, "method": "HSE06", "net_spin_μB": 3, "structure": "One Ru lies 0.17 Å sideways from a site of Pt, with 6 S at 2.34 (×2), 2.37, 2.39, 2.42 and 2.44 Å and 1 Pt at 3.34 Å.", "largest_moments_μB": ["Ru 1.77", "S 0.15", "S 0.14", "S 0.13", "S 0.10", "S 0.06", "S 0.05"], "Bader_charges_e": ["Ru +1.06"], "one_electron_levels_in_the_gap_eV": {"HSE06": ["2.56: up, empty, 60% on S, 31% on Pt, 9% on Ru", "2.62: up, empty, 61% on S, 34% on Pt, 6% on Ru", "0.96: down, empty, 48% on Ru, 41% on S, 11% on Pt", "1.01: down, empty, 49% on Ru, 39% on S, 12% on Pt", "1.13: down, empty, 49% on Ru, 37% on S, 14% on Pt", "2.68: down, empty, 60% on S, 37% on Pt"], "r²SCAN+rVV10 with spin–orbit coupling": ["0.41: empty", "0.52: empty", "0.60: empty", "1.96 (×2): empty", "2.01: empty"]}, "charge_correction_eV": 0.78, "nearest_atoms": ["Ru 0.00 0.00 0.00", "S -1.82 1.10 -1.20", "S -0.10 2.10 1.20", "S 1.67 -0.92 1.35", "S -0.11 -1.93 -1.33", "S -1.85 -0.88 1.24", "S 1.64 1.14 -1.27", "Pt 1.64 -2.91 0.00", "Pt 3.39 0.12 0.01", "Pt -1.87 -2.92 -0.02", "Pt -1.86 3.16 0.00", "Pt -3.63 0.12 0.01", "Pt 1.65 3.17 -0.02"], "next_states_found": [{"higher_by_eV": {"HSE06": 0.08}, "net_spin_μB": 1, "structure": "One Ru lies 0.10 Å along the normal and 0.36 Å sideways from a site of Pt, with 6 S at 2.25, 2.31, 2.40 (×2), 2.43 and 2.54 Å and 2 Pt at 3.02 and 3.31 Å."}]}, {"charge": 0, "method": "HSE06", "net_spin_μB": 2, "structure": "One Ru lies on a site of Pt, with 6 S at 2.38 (×2), 2.39 (×3) and 2.41 Å.", "largest_moments_μB": ["Ru 1.51", "S 0.05"], "Bader_charges_e": ["Ru +1.03"], "one_electron_levels_in_the_gap_eV": {"HSE06": ["0.17: down, filled, 58% on S, 27% on Ru, 16% on Pt", "1.52: down, empty, 57% on Ru, 32% on S, 11% on Pt", "1.66: down, empty, 58% on Ru, 28% on S, 14% on Pt"], "r²SCAN+rVV10 with spin–orbit coupling": ["0.05 (×2): filled", "0.10 (×2): filled", "0.39: filled", "0.85: empty", "0.97: empty"]}, "nearest_atoms": ["Ru 0.00 0.00 0.05", "S -1.77 1.02 -1.23", "S 1.75 -1.01 1.29", "S 1.74 1.05 -1.23", "S -1.79 -1.03 1.24", "S -0.04 -2.03 -1.23", "S 0.00 2.06 1.24", "Pt 1.73 -3.03 0.01", "Pt 3.49 0.02 0.02", "Pt -1.78 3.06 0.00", "Pt -3.54 0.01 0.00", "Pt 1.74 3.08 0.00", "Pt -1.79 -3.05 0.00"]}, {"charge": -1, "method": "HSE06", "net_spin_μB": 1, "structure": "One Ru lies on a site of Pt, with 6 S at 2.39 Å.", "largest_moments_μB": ["Ru 0.85"], "Bader_charges_e": ["Ru +0.86"], "one_electron_levels_in_the_gap_eV": {"HSE06": ["0.08: up, filled, 52% on S, 26% on Pt, 22% on Ru", "0.18 (×3): up, filled, 80% on S, 17% on Pt", "0.41 (×2): up, filled, 50% on S, 37% on Ru, 13% on Pt", "0.17 (×2): down, filled, 77% on S, 20% on Pt", "0.20: down, filled, 88% on S, 9% on Pt", "0.64 (×2): down, filled, 46% on Ru, 42% on S, 12% on Pt", "2.38: down, empty, 45% on Ru, 33% on S, 22% on Pt"], "r²SCAN+rVV10 with spin–orbit coupling": ["0.07 (×2): filled", "0.17 (×2): filled", "0.26 (×3): filled", "0.51: filled", "0.59: filled", "0.76: filled", "0.87: filled", "1.46: empty"]}, "charge_correction_eV": 0.81, "nearest_atoms": ["Ru 0.00 0.00 0.00", "S 1.78 -1.03 1.22", "S 0.00 -2.06 -1.22", "S 1.78 1.03 -1.22", "S -1.78 -1.03 1.22", "S -1.78 1.03 -1.22", "S 0.00 2.06 1.22", "Pt -3.53 0.00 0.00", "Pt -1.76 3.05 0.00", "Pt 1.76 -3.06 0.00", "Pt 3.53 0.00 0.00", "Pt 1.76 3.05 0.00", "Pt -1.76 -3.06 0.00"]}, {"charge": -2, "method": "HSE06", "net_spin_μB": 0, "structure": "One Ru lies on a site of Pt, with 6 S at 2.37 Å.", "Bader_charges_e": ["Ru +0.68"], "one_electron_levels_in_the_gap_eV": {"HSE06": ["0.06 (×3): filled, 81% on S, 18% on Pt", "0.41 (×3): filled, 80% on S, 16% on Pt", "1.23 (×2): filled, 55% on Ru, 34% on S, 11% on Pt", "1.35: filled, 57% on Ru, 29% on S, 14% on Pt"], "r²SCAN+rVV10 with spin–orbit coupling": ["0.05 (×4): filled", "0.23 (×2): filled", "0.37 (×2): filled", "0.46 (×2): filled", "1.13 (×2): filled", "1.17 (×2): filled", "1.36 (×2): filled"]}, "charge_correction_eV": 3.27, "nearest_atoms": ["Ru 0.00 0.00 0.00", "S 0.00 -2.05 -1.20", "S 1.77 1.02 -1.20", "S 1.77 -1.02 1.20", "S -1.77 1.02 -1.20", "S -1.77 -1.02 1.20", "S 0.00 2.05 1.20", "Pt -1.76 3.05 0.00", "Pt 1.76 -3.05 0.00", "Pt 3.53 0.00 0.00", "Pt 1.76 3.05 0.00", "Pt -1.76 -3.05 0.00", "Pt -3.53 0.00 0.00"]}], "lowest_neutral_shapes_of_the_search": [{"method": "r²SCAN+rVV10, roughly, in the small cell", "above_the_lowest_eV": 0.0, "net_spin_μB": 2, "structure": "One Ru lies 0.09 Å along the normal and 0.07 Å sideways from a site of Pt, with 6 S at 2.35, 2.37 (×2), 2.41 (×2) and 2.45 Å."}, {"method": "r²SCAN+rVV10, roughly, in the small cell", "above_the_lowest_eV": 0.32, "net_spin_μB": 0, "structure": "One Ru lies 0.29 Å sideways from a site of Pt, with 6 S at 2.29 (×2), 2.43 (×3) and 2.48 Å and 1 Pt at 3.06 Å."}], "run_times": ["r²SCAN+rVV10 single point in our DFT code (36 atoms): 13 s on 4 vCPUs (AMD EPYC).", "r²SCAN+rVV10 rough relaxations of the search, up to eight in turn, in our DFT code, 19 runs (36 atoms): 40 to 688 s each on 4 vCPUs (AMD EPYC, Intel Xeon).", "relaxations with a learned potential, and not DFT (36 atoms): 8 s on one shared H100.", "relaxations with the learned potential PET-MAD, and not DFT (36 atoms): 85 s on 16 vCPUs (AMD EPYC).", "r²SCAN+rVV10 single point in our DFT code, 6 runs (75 atoms): 23 to 168 s each on 16 vCPUs (AMD EPYC, Intel Xeon).", "r²SCAN+rVV10 relaxation in our DFT code, 9 runs (75 atoms): 63 to 298 s each on 16 vCPUs (AMD EPYC, AMD EPYC 9755, Intel Xeon, Intel Xeon Platinum 8259CL).", "HSE06 single point in our DFT code (75 atoms): 12 s on one H200.", "HSE06 relaxation in our DFT code, 6 runs (75 atoms): 14 to 30 s each on one H100.", "HSE06 search for a lower electronic state in our DFT code, 5 runs (75 atoms): 24 to 54 s each on one H100.", "r²SCAN+rVV10 search for a lower electronic state in our DFT code, 5 runs (75 atoms): 160 to 1,755 s each on 16 vCPUs (Intel Xeon).", "screened hybrid single point in our DFT code (75 atoms): 20 s on one H200.", "screened hybrid single point with a search for a lower electronic state in our DFT code, 4 runs (75 atoms): 33 to 128 s each on one H100.", "rev-vdW-DF2 single point in our DFT code (75 atoms): 12 s on 16 vCPUs (AMD EPYC).", "rev-vdW-DF2 relaxation with a search for a lower electronic state in our DFT code, 4 runs (75 atoms): 58 to 520 s each on 16 vCPUs (AMD EPYC, Intel Xeon).", "r²SCAN+rVV10 spin–orbit single point in our DFT code (75 atoms): 12 s on one H200.", "r²SCAN+rVV10 spin–orbit single point with a search for a lower electronic state in our DFT code, 4 runs (75 atoms): 15 to 29 s each on one H100."]}